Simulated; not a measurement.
{"material": "amorphous SiO₂/largely crystalline HfO₂ with an oxide layer of 50% Hg and 50% Sn", "family": "dipole layers between amorphous silica and largely crystalline hafnia", "design": {"dopant": "Hg", "codopant": "Sn", "share": 50}, "added_cations_1e14_per_cm2": {"Hg": 3.63, "Sn": 3.63}, "method": "Learned potentials made this structure. NEP89 quenched the two films, and PET-MAD relaxed them, and then, with every mass set to 25 u, melted the middle of the stack at 5000 K, held it at 3200 K for 4.5 ps, cooled it to 1400 K in 9 ps and then to 100 K, and relaxed it. r²SCAN at 500 eV (PAW, Γ point, dipole correction) then relaxed it for up to 12 steps, towards 0.12 eV/Å. Atoms tagged 0 stayed where the potentials put them, and those tagged 2 moved as one body. The undoped stacks' and crystalline oxides' values were calculated beforehand in the DFT code, with the same PAW files. A threshold shift is the vacuum step of a blank, which is the same stack with a layer of HfO₂, less this stack's.", "check_against_measurements": "This method missed its check: for six elements, differences between mean shifts were 0.32 V off, where 0.25 was allowed and predicting no change gives 0.44. That supports a large change's direction, and not its size. The other quantities are unchecked. No measured shift was compared for Hg. No measured shift was compared for Sn.", "limits": "There is no silicon channel, gate metal or fixed charge, and the layer was put at the interface by hand. The potentials have no explicit long-range electrostatics. PET-MAD's energies favour large dipoles more than r²SCAN's do, so it probably exaggerates differences between layers. The slab's free faces can set its gap. The melt's height is fixed by an assumed volume for each oxide, which the added thickness mostly repeats.", "note": "This is one small glass. Its step scatters from glass to glass by 0.6 to 1.2 V, depending on the layer, so only the mean of many is a prediction. A state's shares are as the DFT code divides it among the atoms, and another division would give other shares.", "zero_of_the_shifts": "The blank only adds HfO₂ to HfO₂, which should shift nothing, yet its vacuum step lies 0.26 ± 0.05 V from that of the stack with no layer, for an unknown cause. So the zero of these shifts is unsure by about that much, and those from the blank were mostly more negative than the measured ones.", "threshold_shift_of_all_cells_V": {"mean": -0.387, "standard_error": 0.074, "cells": 104, "mean_from_the_stack_with_no_layer": -0.126}, "r2SCAN": {"vacuum_step_hafnia_less_silica_eV": -1.469, "slab_gap_eV": 2.307, "highest_filled_state_shares": {"O": 0.94, "Si": 0.0, "Hf": 0.05, "Sn": 0.0, "Hg": 0.01}, "lowest_empty_state_shares": {"O": 0.59, "Si": 0.01, "Hf": 0.03, "Sn": 0.2, "Hg": 0.16}, "threshold_shift_V": -0.388, "largest_force_left_eV_per_angstrom": 0.095, "dopants": {"Hg": {"effective_coordination_number": 2.15, "oxygen_bond_angstrom": 2.025, "share_of_its_oxygens_on_Si": 0.25, "share_of_its_oxygens_on_Hf": 0.5}, "Sn": {"effective_coordination_number": 4.56, "oxygen_bond_angstrom": 1.991, "share_of_its_oxygens_on_Si": 0.29, "share_of_its_oxygens_on_Hf": 0.71}}, "Si_O_Si_bridges": 43, "oxygens_on_one_Si": 10, "O_O_bonds": 0}, "structure_from_the_learned_potentials": {"cell_angstrom": [10.5, 10.5, 29.0], "elements": "O O Si O Si O O O O O Si Si O O O O O O O Si O O Si O O O O O Si O O O O Si O Si O Si O O Si O O O Si O O O Si O Si Si Si Si Si O O O O O O O O O Si Si Si Si O Si O Si Hf O O O Hf Hf O O O O O O Hf Hf O O O O O O O O O O O O O O O Hf Hf O O Hf Hf O O Hf Hf O O O Hf O O Hf Hf Hf O Hf O O O O O Hf O O Hf Hf O Hf O O O O Hf Hf O O Hf Hf O Sn Hg O O O O O Hg Sn O Sn O O Sn Hg Hg O O O", "tags": "00010011011110000011101100110101000001010110010010111111110011111000000011221221212122212111122122222211211112222122112211212112221121111212111211111111111111111111", "positions_angstrom": [[3.497, 2.172, 6.298], [4.709, 10.22, 8.625], [0.591, 2.062, 8.66], [7.431, 2.573, 9.22], [2.102, 1.363, 6.308], [1.678, 7.81, 5.201], [0.564, 2.055, 10.293], [3.831, 0.868, 13.256], [9.574, 1.588, 8.317], [8.404, 0.676, 10.675], [7.024, 4.024, 9.724], [9.458, 5.277, 11.452], [5.661, 3.995, 10.602], [1.025, 2.388, 5.643], [9.637, 4.157, 6.391], [4.038, 8.484, 5.852], [7.383, 0.137, 8.267], [5.687, 0.768, 6.458], [5.812, 2.87, 14.648], [5.181, 5.272, 11.432], [10.088, 6.356, 10.428], [10.448, 8.305, 8.933], [4.696, 1.02, 9.656], [8.242, 4.654, 10.564], [1.365, 6.654, 7.581], [8.922, 6.267, 8.012], [5.224, 8.257, 10.381], [2.411, 7.919, 9.84], [2.509, 8.99, 5.958], [7.874, 7.766, 9.802], [2.26, 10.498, 5.433], [3.379, 1.206, 10.559], [4.19, 7.248, 8.229], [8.236, 1.189, 9.135], [9.948, 6.637, 5.666], [6.011, 10.142, 7.6], [7.526, 5.428, 5.972], [3.947, 7.398, 9.812], [5.747, 3.474, 6.373], [7.215, 8.741, 12.068], [4.978, 2.168, 6.913], [6.403, 6.331, 11.57], [0.019, 4.113, 11.811], [4.911, 2.234, 8.556], [9.001, 5.64, 6.52], [7.28, 2.607, 12.282], [5.216, 6.1, 6.333], [1.629, 1.094, 7.857], [0.342, 2.534, 11.855], [0.963, 3.523, 8.02], [5.882, 4.442, 14.164], [9.309, 7.185, 9.278], [7.614, 9.298, 13.518], [2.719, 0.951, 12.031], [6.694, 7.782, 10.913], [3.952, 6.018, 10.693], [9.135, 6.106, 12.8], [1.836, 2.263, 12.489], [6.573, 4.87, 8.426], [2.074, 9.091, 7.511], [9.13, 9.004, 13.979], [5.855, 0.838, 10.798], [6.586, 8.794, 14.635], [5.42, 2.871, 17.736], [7.18, 1.142, 11.678], [6.244, 4.941, 6.819], [4.938, 7.596, 6.861], [1.471, 7.997, 8.506], [6.199, 8.6, 7.133], [1.042, 6.544, 5.982], [1.518, 5.007, 5.698], [0.704, 3.779, 6.418], [9.799, 8.923, 19.623], [3.046, 5.078, 17.986], [6.305, 6.488, 21.984], [9.805, 3.965, 21.794], [9.658, 3.939, 19.555], [8.055, 5.373, 22.276], [8.051, 9.252, 23.73], [4.675, 2.546, 20.06], [6.305, 3.964, 21.792], [7.961, 5.131, 20.097], [2.805, 6.488, 21.986], [9.658, 3.659, 14.836], [4.554, 5.374, 22.276], [1.053, 0.126, 22.262], [8.058, 6.813, 23.796], [7.837, 2.692, 19.263], [9.804, 1.245, 21.976], [1.556, 8.988, 14.988], [4.152, 8.015, 16.185], [1.062, 10.487, 20.121], [8.151, 10.372, 20.039], [4.552, 9.253, 23.734], [4.555, 6.812, 23.799], [1.063, 4.616, 20.068], [6.302, 9.216, 21.781], [4.553, 3.999, 23.745], [9.805, 6.491, 21.974], [4.553, 1.557, 23.791], [9.805, 9.219, 21.779], [6.306, 7.963, 23.367], [8.169, 2.363, 14.15], [2.844, 10.009, 18.099], [2.805, 9.214, 21.78], [8.038, 6.458, 18.291], [1.087, 0.925, 18.346], [2.622, 2.23, 18.637], [1.124, 7.925, 19.63], [1.054, 5.373, 22.275], [9.805, 7.961, 23.361], [1.055, 4.0, 23.747], [1.054, 1.557, 23.793], [9.515, 5.092, 18.005], [2.805, 7.962, 23.367], [2.804, 1.24, 21.975], [6.666, 8.076, 17.75], [2.952, 3.906, 19.761], [9.805, 2.707, 23.374], [6.304, 2.706, 23.373], [6.325, 0.24, 18.268], [6.057, 7.519, 15.997], [8.053, 3.999, 23.749], [7.912, 6.498, 16.017], [2.803, 3.964, 21.791], [4.389, 0.594, 16.223], [8.192, 1.542, 16.048], [4.553, 0.124, 22.26], [1.05, 6.812, 23.797], [6.304, 1.24, 21.978], [8.195, 1.106, 18.068], [6.204, 3.9, 19.64], [8.054, 1.557, 23.795], [4.496, 1.18, 18.561], [4.885, 4.755, 12.941], [4.537, 5.078, 20.193], [10.214, 2.346, 18.446], [1.053, 9.252, 23.733], [2.895, 8.779, 19.786], [8.054, 0.127, 22.261], [1.67, 0.939, 16.301], [4.623, 7.903, 19.613], [6.328, 9.041, 19.591], [2.804, 2.706, 23.37], [9.497, 7.818, 17.895], [4.652, 4.489, 16.925], [1.475, 5.536, 16.758], [1.875, 10.099, 11.895], [4.51, 10.383, 20.138], [7.367, 0.412, 13.203], [3.311, 3.57, 15.64], [6.204, 5.306, 18.019], [0.554, 2.378, 15.487], [9.113, 5.61, 14.711], [0.395, 6.249, 15.244], [3.027, 9.614, 16.097], [8.019, 7.793, 19.892], [7.487, 4.464, 14.075], [4.057, 1.954, 14.85], [0.245, 9.562, 12.892], [0.031, 8.462, 16.267], [5.398, 5.512, 15.332], [9.836, 10.34, 18.039], [9.811, 1.812, 12.904]]}, "structure_after_r2SCAN": {"cell_angstrom": [10.5, 10.5, 29.0], "elements": "O O Si O Si O O O O O Si Si O O O O O O O Si O O Si O O O O O Si O O O O Si O Si O Si O O Si O O O Si O O O Si O Si Si Si Si Si O O O O O O O O O Si Si Si Si O Si O Si Hf O O O Hf Hf O O O O O O Hf Hf O O O O O O O O O O O O O O O Hf Hf O O Hf Hf O O Hf Hf O O O Hf O O Hf Hf Hf O Hf O O O O O Hf O O Hf Hf O Hf O O O O Hf Hf O O Hf Hf O Sn Hg O O O O O Hg Sn O Sn O O Sn Hg Hg O O O", "tags": "00010011011110000011101100110101000001010110010010111111110011111000000011221221212122212111122122222211211112222122112211212112221121111212111211111111111111111111", "positions_angstrom": [[3.497, 2.172, 6.298], [4.709, 10.22, 8.625], [0.591, 2.062, 8.66], [7.425, 2.564, 9.216], [2.102, 1.363, 6.308], [1.678, 7.81, 5.201], [0.571, 2.06, 10.288], [3.78, 0.803, 13.236], [9.574, 1.588, 8.317], [8.401, 0.652, 10.661], [7.023, 4.014, 9.715], [9.465, 5.271, 11.413], [5.654, 3.977, 10.574], [1.025, 2.388, 5.643], [9.637, 4.157, 6.391], [4.038, 8.484, 5.852], [7.383, 0.137, 8.267], [5.687, 0.768, 6.458], [5.787, 2.828, 14.554], [5.155, 5.254, 11.39], [10.117, 6.331, 10.389], [10.448, 8.305, 8.933], [4.69, 1.02, 9.645], [8.251, 4.644, 10.534], [1.365, 6.654, 7.581], [8.922, 6.267, 8.012], [5.213, 8.244, 10.382], [2.408, 7.923, 9.839], [2.509, 8.99, 5.958], [7.879, 7.738, 9.803], [2.26, 10.498, 5.433], [3.375, 1.23, 10.542], [4.19, 7.248, 8.229], [8.236, 1.189, 9.135], [9.948, 6.637, 5.666], [6.011, 10.142, 7.6], [7.526, 5.428, 5.972], [3.937, 7.392, 9.806], [5.747, 3.474, 6.373], [7.213, 8.727, 12.037], [4.978, 2.168, 6.913], [6.379, 6.31, 11.554], [0.018, 4.115, 11.814], [4.911, 2.234, 8.556], [9.001, 5.64, 6.52], [7.276, 2.598, 12.218], [5.216, 6.1, 6.333], [1.629, 1.094, 7.857], [0.345, 2.538, 11.843], [0.963, 3.523, 8.02], [5.871, 4.396, 14.072], [9.317, 7.18, 9.27], [7.613, 9.3, 13.475], [2.699, 0.946, 11.995], [6.685, 7.759, 10.896], [3.93, 5.996, 10.653], [9.101, 6.122, 12.732], [1.839, 2.266, 12.476], [6.573, 4.87, 8.426], [2.074, 9.091, 7.511], [9.128, 9.006, 13.93], [5.84, 0.808, 10.787], [6.576, 8.805, 14.579], [5.437, 2.848, 17.556], [7.169, 1.127, 11.643], [6.244, 4.941, 6.819], [4.938, 7.596, 6.861], [1.471, 7.997, 8.506], [6.199, 8.6, 7.133], [1.042, 6.544, 5.982], [1.518, 5.007, 5.698], [0.704, 3.779, 6.418], [9.87, 8.865, 19.449], [3.064, 5.074, 17.848], [6.362, 6.404, 21.803], [9.862, 3.881, 21.613], [9.715, 3.887, 19.366], [8.111, 5.289, 22.095], [8.107, 9.168, 23.549], [4.749, 2.479, 19.886], [6.362, 3.88, 21.611], [8.023, 5.076, 19.918], [2.861, 6.404, 21.804], [9.614, 3.623, 14.815], [4.611, 5.29, 22.095], [1.11, 0.042, 22.081], [8.114, 6.729, 23.615], [7.891, 2.648, 19.088], [9.86, 1.161, 21.795], [1.611, 8.966, 14.824], [4.156, 7.938, 16.059], [1.122, 10.421, 19.932], [8.232, 10.324, 19.858], [4.609, 9.169, 23.552], [4.611, 6.728, 23.618], [1.111, 4.555, 19.893], [6.358, 9.132, 21.599], [4.609, 3.915, 23.564], [9.861, 6.407, 21.793], [4.609, 1.473, 23.609], [9.861, 9.135, 21.597], [6.362, 7.879, 23.185], [8.143, 2.343, 14.096], [2.861, 9.941, 17.907], [2.861, 9.13, 21.598], [8.093, 6.409, 18.132], [1.149, 0.859, 18.152], [2.664, 2.166, 18.488], [1.18, 7.855, 19.439], [1.11, 5.289, 22.094], [9.861, 7.877, 23.18], [1.112, 3.916, 23.566], [1.11, 1.473, 23.612], [9.56, 5.031, 17.807], [2.861, 7.878, 23.186], [2.86, 1.156, 21.793], [6.709, 8.034, 17.609], [2.995, 3.845, 19.588], [9.861, 2.623, 23.193], [6.36, 2.622, 23.191], [6.379, 0.197, 18.128], [6.072, 7.473, 15.881], [8.11, 3.915, 23.567], [7.934, 6.48, 15.884], [2.859, 3.88, 21.61], [4.46, 0.538, 16.095], [8.205, 1.477, 15.943], [4.609, 0.04, 22.079], [1.106, 6.728, 23.615], [6.36, 1.156, 21.797], [8.263, 1.041, 17.946], [6.26, 3.848, 19.469], [8.11, 1.473, 23.613], [4.554, 1.128, 18.394], [4.841, 4.713, 12.881], [4.588, 5.01, 20.003], [10.272, 2.28, 18.287], [1.109, 9.168, 23.551], [2.944, 8.719, 19.601], [8.11, 0.043, 22.08], [1.79, 0.973, 16.092], [4.676, 7.85, 19.428], [6.37, 8.986, 19.428], [2.861, 2.622, 23.189], [9.554, 7.765, 17.715], [4.671, 4.493, 16.815], [1.512, 5.505, 16.597], [1.827, 10.121, 11.805], [4.542, 10.318, 19.956], [7.362, 0.405, 13.162], [3.318, 3.591, 15.537], [6.263, 5.277, 17.862], [0.565, 2.377, 15.379], [9.127, 5.566, 14.617], [0.43, 6.183, 15.071], [3.094, 9.569, 15.919], [8.087, 7.746, 19.726], [7.474, 4.436, 13.994], [4.013, 1.939, 14.796], [0.214, 9.576, 12.816], [0.136, 8.394, 16.128], [5.406, 5.49, 15.225], [9.912, 10.276, 17.842], [9.814, 1.801, 12.871]]}, "run_times": ["melt and quench of 2 cells with the learned potential PET-MAD, 64 runs (164 atoms): 2,399 to 5,592 s each on 4 vCPUs (AMD EPYC, Intel Xeon).", "r²SCAN relaxation, 123 runs (164 atoms): 128 to 1,615 s each on 16 vCPUs (AMD EPYC, Intel Xeon).", "HSE06 single point, 4 runs (164 atoms): 412 to 1,012 s each on 16 vCPUs (AMD EPYC, Intel Xeon)."]}